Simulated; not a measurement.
{"formula": "Ag3AsS4", "space_group": "I-42m", "property": "phonon spectrum", "method": {"name": "harmonic phonons by finite displacements in r²SCAN", "program": "Our DFT code for the forces and phonopy 4.13 for the dynamical matrices, with our own scripts for the force constants, their interpolation and the sums", "known_error": "In our tests of r²SCAN, 11 of 136 crystals with a measured structure had an imaginary mode, and in 7 crystals whose lowest mode was at 20i to 73i cm⁻¹, VASP's lay within 9 cm⁻¹ of it. Those tests had phonopy's usual interpolation, and not this one, which hasn't been tested against measurement. It's least sure for the softest sound waves, which it can make too stiff or too soft, above all in layers, chains or molecules."}, "notes": ["The force constants are from frozen waves at 4 distinct wavevectors, on a superlattice that is at least 11 Å across.", "The LO–TO splitting is from Born charges and ε∞ found by perturbation theory in our DFT code with r²SCAN.", "The optical frequencies at Γ are without the shift of the longitudinal modes.", "The zone's boundary is listed only where a wave doubles the cell.", "A negative frequency is an imaginary one.", "Wavevectors q are in the reciprocal axes of the conventional cell.", "The remaining notes are on the crystal's structure and ground state.", "r²SCAN puts Cu's and Ag's filled d levels too high, so such a compound's gap is typically 0.6 to 1.1 eV too narrow, and can close."], "caution": "Some of these results are doubtful; see the notes after them.", "structure": {"cell": {"a": 5.726, "c": 11.098}, "sites": [["Ag", "2a", 0, 0, 0], ["Ag", "4d", 0, 0.5, 0.25], ["As", "2b", 0, 0, 0.5], ["S", "8i", 0.222, 0.222, 0.3851]], "relaxed_in": "r²SCAN", "starting_structure": "a calculated one from the Open Quantum Materials Database"}, "values": {"has_imaginary_modes": null, "highest_frequency_cm-1": 385, "optical_frequencies_at_gamma_cm-1": [-7, -7, 45, 57, 62, 62, 117, 117, 133, 209, 209, 220, 225, 228, 228, 240, 269, 341, 357, 357, 361], "highest_longitudinal_frequency_at_gamma_cm-1": 381, "frequencies_at_zone_boundary_cm-1": {"q = (1/2, 0, 1/2)": [17, 23, 31, 40, 42, 58, 65, 65, 88, 111, 124, 135, 178, 210, 214, 231, 235, 244, 249, 250, 339, 359, 362, 378], "q = (1/2, 1/2, 0)": [20, 33, 33, 36, 36, 47, 52, 64, 84, 127, 137, 139, 196, 197, 200, 214, 228, 242, 260, 263, 341, 367, 367, 368], "q = (0, 0, 1)": [21, 21, 24, 30, 30, 50, 62, 62, 89, 125, 131, 131, 202, 202, 215, 232, 232, 239, 240, 258, 339, 361, 361, 385]}, "dispersion_cm-1": {"(ζ, 0, 0)": {"ζ = 0": [-7, -7, 0, 0, 0, 45, 57, 62, 63, 117, 124, 133, 209, 209, 220, 225, 228, 235, 240, 269, 341, 357, 361, 377], "ζ = 1/4*": [-5, 22, 24, 28, 42, 51, 58, 64, 65, 116, 123, 135, 189, 210, 216, 231, 233, 237, 242, 264, 342, 358, 360, 378], "ζ = 1/2*": [11, 27, 35, 39, 40, 60, 60, 71, 84, 111, 124, 135, 179, 210, 215, 231, 236, 244, 246, 251, 339, 358, 365, 376], "ζ = 3/4*": [19, 27, 30, 32, 36, 53, 62, 67, 88, 123, 130, 130, 187, 205, 223, 229, 233, 239, 244, 254, 338, 360, 368, 377], "ζ = 1": [21, 21, 24, 30, 30, 50, 62, 62, 89, 125, 131, 131, 202, 202, 215, 232, 232, 239, 240, 258, 339, 361, 361, 385]}, "(ζ, ζ, 0)": {"ζ = 0": [-7, -7, 0, 0, 0, 45, 57, 62, 63, 117, 124, 133, 209, 209, 220, 225, 228, 235, 240, 269, 341, 357, 361, 377], "ζ = 1/8*": [-4, 16, 16, 22, 38, 45, 59, 60, 65, 120, 120, 134, 198, 208, 217, 229, 234, 234, 242, 267, 342, 358, 360, 377], "ζ = 1/4*": [13, 26, 29, 36, 44, 54, 54, 68, 76, 113, 128, 137, 189, 202, 210, 229, 234, 239, 249, 263, 342, 360, 362, 375], "ζ = 3/8*": [23, 27, 34, 38, 41, 49, 54, 66, 82, 121, 134, 139, 192, 197, 202, 221, 230, 241, 256, 263, 342, 363, 366, 371], "ζ = 1/2": [20, 33, 33, 36, 36, 47, 52, 64, 84, 127, 137, 139, 196, 197, 200, 214, 228, 242, 260, 263, 341, 367, 367, 368]}, "(0, 0, ζ)": {"ζ = 0": [-7, -7, 0, 0, 0, 45, 57, 62, 62, 117, 117, 137, 209, 209, 223, 225, 228, 228, 240, 269, 341, 357, 357, 381], "ζ = 1/4*": [2, 2, 13, 13, 28, 42, 58, 62, 62, 119, 119, 136, 208, 208, 221, 227, 228, 228, 240, 268, 341, 357, 357, 382], "ζ = 1/2*": [13, 13, 23, 23, 36, 46, 62, 62, 65, 124, 124, 133, 206, 206, 218, 229, 229, 231, 240, 265, 340, 359, 359, 383], "ζ = 3/4*": [19, 19, 28, 28, 28, 49, 62, 62, 81, 128, 129, 129, 203, 203, 216, 231, 231, 237, 239, 261, 339, 360, 360, 385], "ζ = 1": [21, 21, 24, 30, 30, 50, 62, 62, 89, 125, 131, 131, 202, 202, 215, 232, 232, 239, 240, 258, 339, 361, 361, 385]}}, "density_of_states": {"bin_width_cm-1": 20, "percent_of_modes": [3, 16, 8, 7, 3, 2, 10, 0, 0, 4, 8, 11, 8, 2, 0, 0, 2, 4, 10, 0], "percent_imaginary": 0.1}, "mean_frequency_cm-1": null, "zero_point_energy_meV_per_atom": null, "vibrational_entropy_J_per_K_mol_atoms": null, "isochoric_heat_capacity_J_per_K_mol_atoms": null}, "ground_state": {"method": "r²SCAN", "program": "our DFT code", "energy_above_hull_meV_per_atom": 10, "magnetic_order": "none"}, "notes_on_the_results": {"notes": ["For the interpolation, each force constant, apart from the dipoles' part, which is summed by Ewald's method, is shared among its pair's periodic images, with weights that fall as the seventh power of their distance, and the shares are then adjusted to meet Born and Huang's conditions of rotational invariance and zero stress. That leaves the modes at the superlattice's own wavevectors as they were calculated.", "It isn't settled whether any mode is imaginary. The lowest calculated mode is 7i cm⁻¹ at Γ. That mode's stiffness is within the calculation's noise of zero. It has 86% of its kinetic energy on Ag and 14% on S, and moves the atoms mostly perpendicular to c. Ag moves furthest.", "The sums over the modes don't count as values, since they need every mode to be real, which is in doubt. With every imaginary mode, which is 0.1% of all, taken as a real one of the same size, the sums over the zone give a mean frequency of 168 cm⁻¹, a zero-point energy of 31.3 meV per atom, and at 298 K an entropy of 39.9 and a heat capacity of 23.1 J/(K·mol of atoms). The lowest gap in the spectrum runs from 89 to 111 cm⁻¹.", "The dispersion's lines are in the reciprocal axes of the conventional cell, and run from Γ up to the wave that doubles the primitive cell. A point with * is interpolated, which is least sure for the lowest branches, and can make a real mode imaginary, or an imaginary one real. At ζ = 0 the longitudinal modes have their shift for that direction.", "The remaining notes are on the crystal's structure and ground state.", "The crystal lies 10 meV per atom above another structure of this formula, a measured one (COD 1509825) in space group Pmn2_1."]}, "run_times": {"this_property": ["Our DFT code, r²SCAN single point (8 atoms, 288 k-points): 50 s on 4 vCPUs (AMD EPYC).", "Our DFT code, r²SCAN single point, 34 runs: from 13 s (8 atoms, 288 k-points) to 61 s (16 atoms, 144 k-points) on 16 vCPUs, summing to 16 min.", "Our DFT code, r²SCAN DFPT permittivity and Born charges with their ground state (8 atoms, 200 k-points, further k-points of its own for the field's response): 38 s on 16 vCPUs (AMD EPYC).", "phonopy, phonon spectrum and thermal properties from given force constants (8 atoms): 2 s on 4 vCPUs (Intel Xeon).", "phonopy, phonon spectrum and thermal properties from given force constants (8 atoms): 6 s on 1 vCPU (Intel Xeon).", "phonopy, phonon density of states from given force constants (8 atoms): 2 s on 1 vCPU (Intel Xeon).", "phonopy, phonon dispersion from given force constants (8 atoms): 1 s on 1 vCPU (Intel Xeon).", "Together these used 4.5 vCPU-hours."]}}